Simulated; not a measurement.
{"formula": "Sr3Ti2TaO9", "space_group": "P-3m1", "property": "magnetic ground state among collinear orders", "method": {"name": "r²SCAN+U (U = 1.4 eV on Ti)", "program": "dft", "known_error": "On oxides and halides with a U in our tests, it told rightly whether a magnet has a net moment or is an antiferromagnet in 158 of 184, missed measured ordered moments by 0.3 μB on average, and gave an order to 10 of 11 that really have none. Its competing phases and elements may have used one too. Put on one zero, their energies agreed within 0.13 meV per atom in nine of ten, but about one magnetic run in fifty ended in another state."}, "notes": ["The moments are spins alone, and a site's is that within a sphere whose radius is about 0.4 of its atom's shortest bond.", "The values with spin–orbit coupling rest on a further run, with no atom moved and the spins started along c. All the others leave it out."], "caution": "Some of these results are doubtful; see the notes after them.", "values": {"magnetic_order": "antiferromagnetic", "kind_of_order_is_decided_in_this_method": true, "net_moment_μB_per_formula_unit": 0.0, "site_moments_μB": {"Ti": [0.27, -0.27]}, "with_spin_orbit": {"sizes_of_spin_moments_μB": {"Ti": 0.27}}, "without_it_on_the_same_k_points": {"sizes_of_spin_moments_μB": {"Ti": 0.27}}, "list_of_orders": [{"order": "parallel spins", "energy_meV_per_magnetic_atom": 0}, {"order": "the ground state's order (spins opposed in none of the Ti–Ti pairs at 3.89 Å and all at 5.70 Å)", "energy_meV_per_magnetic_atom": 7.8}, {"order": "spins opposed in 1/3 of the Ti–Ti pairs at 3.89 Å and 1/3 at 5.70 Å", "energy_meV_per_magnetic_atom": 13.4}, {"order": "spins opposed in 1/3 of the Ti–Ti pairs at 3.89 Å and 2/3 at 5.70 Å (0.2 μB on Ti)", "energy_meV_per_magnetic_atom": 19.0}]}, "structure": {"cell": {"a": 5.597, "c": 6.863}, "sites": [["Sr", "1a", 0, 0, 0], ["Sr", "2d", "1/3", "2/3", 0.3278], ["Ti", "2d", "1/3", "2/3", 0.8419], ["Ta", "1b", 0, 0, 0.5], ["O", "3e", 0.5, 0, 0], ["O", "6i", 0.1667, 0.8333, 0.6669]], "relaxed_in": "r²SCAN+U (U = 1.4 eV on Ti)", "starting_structure": "a guess, made by putting other elements into another crystal's structure, and relaxing or resizing it with learned potentials"}, "ground_state": {"method": "r²SCAN+U", "program": "dft", "energy_above_hull_meV_per_atom": 0}, "notes_on_the_results": {"notes": ["By their coarse meshes of k-points, the list's energies can be several meV off.", "Spins are parallel out to 5.60 Å, and opposed in all of the Ti–Ti pairs at 5.70 Å and in none at 6.82 Å. The spins form (001) layers 2.2 to 4.7 Å apart, two up and two down. The pairs that O bridges at over 140° are Ti–O–Ti at 3.89 Å (180°), all parallel.", "This is the lowest state found from 11 collinear starts. The list's distances and energies, per Ti, are from rougher runs with fewer k-points, on the structure relaxed from parallel spins. With the two compared states relaxed and with the full k-points, this state lies 5.3 meV per Ti below parallel spins. The list leaves out the state without moments, which lies at +25.", "The Ti ions lie on a symmetry axis and, by a rough count from the net moment, may have their d level partly filled, and no run started from a Jahn–Teller distortion that alternates from ion to ion. So r²SCAN+U could have missed a gap that needs such a distortion, or an order of the orbitals or charges.", "The electrons with a U may settle in several states, and this is the lowest that a search found in this cell.", "The ground state's Fermi level lies about 0.4 eV above a gap of about 2.9 eV, with 2 electrons between them for every 30 atoms.", "The crystal comes out as a metal with its U, which suits insulators: a U favours moments, and an order of charges or orbitals that would open a gap can be missed."]}}